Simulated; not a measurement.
{"formula": "Y2MnTe4", "space_group": "Fd-3m", "property": "orbital make-up of the electronic states", "method": {"name": "r²SCAN+rVV10, with Löwdin's projections of the states", "program": "our DFT code", "known_error": "In our tests on 61 crystals, our DFT code and VASP agreed within 0.05 eV on a centre and 1 point on a share nine times in ten, but another choice of orbitals often changes a share by 10 to 60% of itself, and typically moves a centre by 0.1 eV, or by 0.3 for an early metal's d and 0.7 for a metal's p."}, "notes": ["Our DFT code projects the states on free atoms' orbitals, made orthogonal by Löwdin's method, and our own script averages over energy, so counts and shares are approximate.", "A shell's centre is the mean energy of the middle 80% of its filled states, over all its element's atoms, and its marks are the means around their 10% and 90% points. Its count includes its share of the bonds, so a formally empty shell has one too.", "Energies are from the valence-band top, and states are counted down to −12 eV, or −17 for Y 4d, Te 5s and Te 5p. A shell may have gaps between its marks, so its centre is a mean and needn't be a level. Weight in a distant band can pull a mark far out, and the centre too.", "The shares of the highest filled and the lowest empty state are means over any states that are degenerate with them. Those within 0.3 eV can differ, since a flatter band nearby can outweigh that state.", "The rest of the states lies in shells that aren't named, such as most elements' outer s, or in no orbital, as between the atoms. Most metals' empty p shells aren't projected on, so their neighbours' counts and shares take in part of that weight.", "The d shell of Y is wide enough to take in part of the neighbours' states, so its weight in the filled states can be too high.", "These states are calculated without spin–orbit coupling, which would split Te 5p.", "The remaining notes are on the crystal's structure and ground state.", "Without a U, the gap in r²SCAN+rVV10 of a compound with moments on an open d shell can be several times too narrow.", "With spin–orbit coupling a gap in r²SCAN+rVV10 is usually too narrow, so it needn't be nearer the real one than the gap without.", "r²SCAN+rVV10 can choose the wrong magnetic order, or give one to a crystal that really has none."], "caution": "The crystal's structure or ground state is in some doubt; see the notes after the results.", "structure": {"origin_choice": 2, "cell": {"a": 12.391}, "sites": [["Y", "16c", 0, 0, 0], ["Mn", "8b", 0.375, 0.375, 0.375], ["Te", "32e", 0.2476, 0.2476, 0.2476]], "relaxed_in": "r²SCAN+rVV10", "starting_structure": "a calculated one from the Alexandria database"}, "values": {"filled_shells": {"Y 4d": {"electrons_per_atom": 1.8, "centre_eV": null, "lower_mark_eV": null, "upper_mark_eV": -1.1}, "Mn 3d": {"electrons_per_atom": 5.3, "centre_eV": -3.29, "lower_mark_eV": -3.9, "upper_mark_eV": -1.5}, "Te 5s": {"electrons_per_atom": 1.7, "centre_eV": -10.47, "lower_mark_eV": -10.8, "upper_mark_eV": -9.9}, "Te 5p": {"electrons_per_atom": 4.7, "centre_eV": -2.0, "lower_mark_eV": -3.6, "upper_mark_eV": -0.8}}, "shares_within_0.3_eV_of_the_valence_band_top_percent": {"Te 5p": 84, "Mn 3d": 8, "Y 4d": 5, "the rest": 2}, "shares_within_0.3_eV_of_the_conduction_band_bottom_percent": {"Y 4d": 69, "Te 5p": 5, "Mn 3d": 3, "Te 5s": 1, "the rest": 22}, "shares_of_the_highest_filled_state_percent": {"Te 5p": 87, "Mn 3d": 9, "Y 4d": 2, "the rest": 2}, "shares_of_the_lowest_empty_state_percent": {"Y 4d": 71, "Te 5p": 2, "Te 5s": 2, "the rest": 25}}, "ground_state": {"method": "r²SCAN+rVV10", "program": "our DFT code", "energy_above_hull_meV_per_atom": 28, "magnetic_order": "antiferromagnetic"}, "notes_on_the_results": {"notes": ["Part of Y 4d lies far down, among the s bands, which pull its lower mark down to −8.9 eV, and can pull its centre too, which comes out at −2.59 eV, so neither is given as a value.", "The remaining notes are on the crystal's structure and ground state.", "The ground state's band edges weren't searched for again with spin–orbit coupling, so its gap with that may be too wide."]}, "run_times": {"this_property": ["Our DFT code, r²SCAN+rVV10 single point with density of states (28 atoms, 48 k-points, 245-point k-mesh for the density of states, spin-polarised): 4.2 min on 16 vCPUs (AMD EPYC)."]}}